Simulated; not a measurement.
{"formula": "Nb2PtSe6", "space_group": "C2/m", "property": "plasma frequency and Fermi velocity", "method": {"name": "r²SCAN+rVV10", "program": "The DFT code and BoltzTraP2 26.3.1", "known_error": "In our tests on 28 metals, its plasma frequencies missed the measured ones by 13% in the median and were mostly too high, most of all in the magnets Fe and FeSn, at 1.7 and 2.6 times the measured."}, "notes": ["BoltzTraP2 interpolated the bands from 2054 irreducible k-points. The sums over the Fermi surface are at 300 K, without spin–orbit coupling, averaged over magnetic domains. The plasma frequency is Drude's, unscreened. All electrons are taken to have one mean free path λ, which isn't calculated. Correlations that make electrons heavier are left out.", "These are the figures of the magnetic order that is given, and can change much with that order."], "caution": "The crystal's structure or ground state is in some doubt; see the notes after the results.", "structure": {"cell": {"a": 13.442, "b": 3.565, "c": 8.681, "beta": 105.68}, "sites": [["Pt", "2a", 0, 0, 0], ["Nb", "4i", 0.3165, 0, 0.6427], ["Se", "4i", 0.0337, 0, 0.3], ["Se", "4i", 0.3206, 0, 0.3471], ["Se", "4i", 0.3642, 0, 0.9622]], "relaxed_in": "r²SCAN+rVV10", "starting_structure": "a calculated one from the Alexandria database"}, "values": {"plasma_frequency_eV": 2.1, "rms_fermi_velocity_1e5_m_per_s": 3.25, "resistivity_times_mean_free_path_1e-16_ohm_m2": 38.8, "lowest_plasma_frequency_eV": 1.25, "highest_plasma_frequency_eV": 2.88, "resistivity_times_mean_free_path_along_best_axis_1e-16_ohm_m2": 22.1, "resistivity_times_mean_free_path_along_worst_axis_1e-16_ohm_m2": 109}, "ground_state": {"method": "r²SCAN+rVV10", "program": "dft", "energy_above_hull_meV_per_atom": 78, "magnetic_order": "antiferromagnetic"}, "notes_on_the_results": {"notes": ["The plasma frequency is 2.88 eV along b, 1.84 at 23° from [101] and 1.25 at 3° from [10−1], with a root mean square of 2.10. On their own k-mesh, these sums have 0.36 states per eV and atom at the Fermi level.", "The resistivity times λ is 22.1 × 10⁻¹⁶ Ω m² along b, 43.6 at 24° from [101] and 109 at 2° from [10−1], with a harmonic mean of 38.8.", "The remaining notes are on the crystal's structure and ground state.", "Another structure of this formula, one from OQMD in space group C2/m too but with its atoms arranged differently, lies 72 meV per atom below the crystal.", "DFT often gives a metal weak moments that the real one lacks, so this one's may not be real.", "In its magnetic order, a distortion shifts atoms by up to 0.02 Å, which is averaged out in the structure that is given."]}, "run_times": {"this_property": ["r²SCAN+rVV10 single point with band energies, 12 runs (18 atoms, 240 k-points, spin-polarised): from 1.9 min (bands at 411 k-points) to 6.6 min (bands at 410 k-points) on 16 vCPUs, summing to 51 min.", "BoltzTraP2, band interpolation and Boltzmann transport, 4 runs (18 atoms, 16 bands): from 3 s (106 irreducible k-points) to 18 s (2,054 irreducible k-points) on 4 vCPUs (AMD EPYC), summing to 30 s.", "Together these used 14 vCPU-hours."]}}